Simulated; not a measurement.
{"formula": "Cs2RbMnF6", "space_group": "I4/m", "property": "electric field gradients and quadrupole couplings", "method": {"name": "r²SCAN+U (U = 1.7 eV on Mn)", "program": "dft", "known_error": "In our tests on 74 crystals, none a known magnet or with a U, 83 quadrupole couplings lay typically 10% from the measured ones, but small ones can be far off, and in four salts with nearly degenerate d orbitals Fe's Mössbauer splittings were mostly 1.6 to 3 times too large."}, "notes": ["The gradients are for atoms at rest. Vzz is the tensor's principal value of largest size. A coupling is the size of eQVzz/h, for the isotope's tabulated quadrupole moment Q (Stone, IAEA, INDC(NDS)-0833, 2021). A site's number counts its element's sites in the structure's order.", "The gradients are those of the magnetic state, whose order, uneven filling of the orbitals or slight distortion can give a site a gradient or an asymmetry that the structure's symmetry forbids. Where it makes a site's atoms differ, the largest is given. An NQR line leaves out the hyperfine field of that order, which would split it.", "The remaining notes are on the crystal's structure and ground state.", "In our tests on five chlorides and bromides, the gap in r²SCAN with a U was up to 1.5 eV too narrow. We have tested no fluoride, whose gap may be several eV too narrow.", "r²SCAN+U can choose the wrong magnetic order, or give one to a crystal that really has none."], "caution": "The crystal's structure or ground state is in some doubt; see the notes after the results.", "values": {"sites": {"Cs": {"Vzz_1e21_V_per_m2": 2.58, "asymmetry": 0.0, "isotope": "133Cs", "quadrupole_coupling_size_MHz": 0.214, "highest_NQR_line_MHz": 0.046}, "Rb": {"Vzz_1e21_V_per_m2": -2.38, "asymmetry": 0.0, "isotope": "87Rb", "quadrupole_coupling_size_MHz": 7.69, "highest_NQR_line_MHz": 3.84}, "Mn": {"Vzz_1e21_V_per_m2": -8.93, "asymmetry": 0.0, "Vzz_axis": "along c", "isotope": "55Mn", "quadrupole_coupling_size_MHz": 71.3, "highest_NQR_line_MHz": 21.4}, "F1": {"Vzz_1e21_V_per_m2": 3.1, "asymmetry": 0.0}, "F2": {"Vzz_1e21_V_per_m2": 8.81, "asymmetry": 0.04}}}, "structure": {"cell": {"a": 6.417, "c": 9.531}, "sites": [["Cs", "4d", 0, 0.5, 0.25], ["Rb", "2a", 0, 0, 0], ["Mn", "2b", 0, 0, 0.5], ["F", "4e", 0, 0, 0.2796], ["F", "8h", 0.2896, 0.2979, 0]], "relaxed_in": "r²SCAN+U (U = 1.7 eV on Mn)", "starting_structure": "a calculated one from the Open Quantum Materials Database"}, "ground_state": {"method": "r²SCAN+U", "program": "dft", "energy_above_hull_meV_per_atom": 0, "magnetic_order": "ferromagnetic", "kind_of_order_is_decided_in_this_method": false}, "notes_on_the_results": {"notes": ["By Löwdin's projections, Mn's d orbitals hold 4.87 electrons, and dxy + dx²−y² − (dxz + dyz)/2 − dz² is −0.56, with z along the axis of Vzz. These counts move charge from anions to cations, so they compare only between sites with like neighbours, and to about 0.03 electron. A positive imbalance makes Vzz more positive, but uneven p orbitals, which aren't counted, often outweigh it.", "The remaining notes are on the crystal's structure and ground state.", "The crystal's structure is within 0.1 Å of space group I4/mmm.", "The magnetic order is undecided, since the lowest states are too close to rank with confidence.", "The electrons with a U may settle in several states, and this is the lowest that a search found in this cell."]}, "run_times": {"this_property": ["r²SCAN+U single point with electric field gradients (10 atoms, 6×6×6 k-mesh, spin-polarised): 73 s on 4 vCPUs (Intel Xeon).", "r²SCAN+U single point (10 atoms, 6×6×6 k-mesh, spin-polarised): 42 s on 4 vCPUs (Intel Xeon).", "Together these used 7.7 vCPU-minutes."]}}